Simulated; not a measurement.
{"formula": "RbK2BiBr6", "space_group": "R3", "property": "orbital make-up of the electronic states", "method": {"name": "r²SCAN+rVV10, with Löwdin's projections of the states", "program": "our DFT code", "known_error": "In our tests on 61 crystals, our DFT code and VASP agreed within 0.05 eV on a centre and 1 point on a share nine times in ten, but another choice of orbitals often changes a share by 10 to 60% of itself, and typically moves a centre by 0.1 eV, or by 0.3 for an early metal's d and 0.7 for a metal's p."}, "notes": ["Our DFT code projects the states on free atoms' orbitals, made orthogonal by Löwdin's method, and our own script averages over energy, so counts and shares are approximate.", "A shell's centre is the mean energy of the middle 80% of its filled states, over all its element's atoms, and its marks are the means around their 10% and 90% points. Its count includes its share of the bonds, so a formally empty shell has one too.", "Energies are from the valence-band top, and states are counted down to −17 eV. A shell may have gaps between its marks, so its centre is a mean and needn't be a level. Weight in a distant band can pull a mark far out, and the centre too.", "The shares of the highest filled and the lowest empty state are means over any states that are degenerate with them. Those within 0.3 eV can differ, since a flatter band nearby can outweigh that state.", "The rest of the states lies in shells that aren't named, such as most elements' outer s, or in no orbital, as between the atoms. Most metals' empty p shells aren't projected on, so their neighbours' counts and shares take in part of that weight.", "These states are calculated without spin–orbit coupling, which would split Bi 6p, Br 4p and Rb 4p.", "The remaining notes are on the crystal's structure and ground state.", "Without spin–orbit coupling, the gap in r²SCAN+rVV10 of a compound of Pb, Bi or Po can be far wider than the real one, as it is in PbTe and Bi₂Te₃.", "With spin–orbit coupling a gap in r²SCAN+rVV10 is usually too narrow, so it needn't be nearer the real one than the gap without."], "values": {"filled_shells": {"Rb 4p": {"electrons_per_atom": 6.0, "centre_eV": -9.11, "lower_mark_eV": -9.3, "upper_mark_eV": -9.0}, "K 3p": {"electrons_per_atom": 6.0, "centre_eV": -11.84, "lower_mark_eV": -11.9, "upper_mark_eV": -11.7}, "Bi 6s": {"electrons_per_atom": 2.0, "centre_eV": -9.02, "lower_mark_eV": -12.3, "upper_mark_eV": -2.6}, "Bi 6p": {"electrons_per_atom": 2.0, "centre_eV": null, "lower_mark_eV": null, "upper_mark_eV": -2.6}, "Br 4p": {"electrons_per_atom": 5.6, "centre_eV": -0.98, "lower_mark_eV": -2.4, "upper_mark_eV": -0.4}}, "shares_within_0.3_eV_of_the_valence_band_top_percent": {"Br 4p": 87, "Bi 6s": 12, "the rest": 1}, "shares_within_0.3_eV_of_the_conduction_band_bottom_percent": {"Bi 6p": 59, "Br 4p": 26, "the rest": 15}, "shares_of_the_highest_filled_state_percent": {"Br 4p": 86, "Bi 6s": 13, "the rest": 1}, "shares_of_the_lowest_empty_state_percent": {"Bi 6p": 57, "Br 4p": 22, "the rest": 21}}, "structure": {"cell": {"a": 8.125, "c": 20.581}, "sites": [["Rb", "3a", 0, 0, 0], ["K", "3a", 0, 0, 0.2054], ["K", "3a", 0, 0, 0.7219], ["Bi", "3a", 0, 0, 0.5142], ["Br", "9b", 0.052, 0.3478, 0.1065], ["Br", "9b", 0.0616, 0.6725, 0.2676]], "relaxed_in": "r²SCAN+rVV10", "starting_structure": "a calculated one from the Alexandria database"}, "ground_state": {"method": "r²SCAN+rVV10", "program": "our DFT code", "energy_above_hull_meV_per_atom": 45, "magnetic_order": "none"}, "notes_on_the_results": {"notes": ["Part of Bi 6p lies far down, among the s bands, which pull its lower mark down to −12.0 eV, and can pull its centre too, which comes out at −3.45 eV, so neither is given as a value.", "The highest energy at which Rb 4p holds most of the states is −8.93 eV, and the next band begins 6.10 eV above that. The highest energy at which K 3p holds most of the states is −11.73 eV, and the next band begins 2.25 eV above that."]}, "run_times": {"this_property": ["Our DFT code, r²SCAN+rVV10 single point with density of states (10 atoms, 4×4×4 k-mesh, 9×9×9 k-mesh for the density of states): 66 s on 16 vCPUs (Intel Xeon)."]}}